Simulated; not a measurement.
{"formula": "K2U2MoO10", "space_group": "P2_1/c", "property": "relaxed structure and formation energy", "method": {"name": "r²SCAN", "program": "dft", "known_error": "On compounds of Pa to Cm in our tests, with or without rVV10, it missed over 50 measured formation enthalpies by 0.07 to 0.08 eV per atom and 147 volumes by 2.2% on average. Its competing phases and elements may have used any of our builds. Put on one zero, their energies agreed within 0.13 meV per atom in nine of ten, but about one magnetic run in fifty ended in another state."}, "notes": ["The values with spin–orbit coupling rest on a further run, with no atom moved. All the others leave it out. With Pa to Cm we haven't tested the coupling's effect on the formation energy against measurement, and it can differ much between functionals and between programs.", "The hull is built from a list of measured and predicted phases of these elements, in the same method. Most of those were relaxed by a learned potential and then loosely by DFT, which in a few left the potential's cell as it was.", "In our tests the cohesive energies of 22 transition metals missed by 0.4 eV per atom on average, and a compound carries its elements' errors in proportion.", "In our tests the cohesive energies of Th to Cm missed by up to 1 eV per atom.", "A label such as K1 counts that element's sites, in the structure's order.", "The formation energy is relative to bcc K, α-U, bcc Mo and O₂ molecules.", "Our list of phases has no other structure of this formula, so none was compared.", "Uranium has no stable isotope, so this crystal is radioactive.", "Where empty 5f levels set the gap, that in r²SCAN can be far narrower than a hybrid functional's, and we haven't tested it against measurement.", "With spin–orbit coupling a gap in r²SCAN is usually too narrow, so it needn't be nearer the real one than the gap without."], "caution": "Some of these results are doubtful; see the notes after them.", "values": {"formation_energy_eV_per_atom": -2.837, "energy_above_hull_meV_per_atom": 0, "cohesive_energy_eV_per_atom": 5.95, "band_gap_eV": 2.13, "gap_is_direct": true, "least_direct_gap_eV": 2.13, "density_g_per_cm3": 5.13, "volume_Å3_per_atom": 17.49, "magnetic_order": "none", "formation_energy_with_spin_orbit_eV_per_atom": -2.856, "band_gap_with_spin_orbit_eV": 1.62, "least_direct_gap_with_spin_orbit_eV": 1.62, "dimensions_of_bonding": 3, "is_polar": false, "nearest_neighbours_Å": {"Mo–O": 1.74, "U–O": 1.82, "K–O": 2.73}, "neighbours": {"K1": "8 O at 2.73 to 3.39 Å [3 more O at 3.86 to 3.95 Å]", "K2": "7 O (6 at 2.76 to 2.93 and 1 at 3.32 Å) [1 more O at 3.54 Å]", "U1": "7 O (2 at 1.82 and 5 at 2.24 to 2.61 Å, the nearest two 175° apart) [distorted UO₇ pentagonal bipyramid]", "U2": "7 O (2 at 1.82 to 1.83, 4 at 2.18 to 2.40 and 1 at 2.72 Å, the nearest two 177° apart) [distorted UO₇ pentagonal bipyramid]", "Mo": "4 O (1 at 1.74, 2 at 1.77 and 1 at 1.80 Å) [MoO₄ tetrahedron, angles 105 to 112°]", "O1": "1 Mo at 1.74 Å and 3 K (1 at 2.82, 1 at 2.83 and 1 at 2.93 Å)", "O2 and O3": "1 Mo at 1.77 Å and 1 U at 2.40 Å", "O4, O5 and O9": "1 U at 1.82 Å and 2 K at 2.73 to 2.86 Å", "O6": "1 Mo at 1.80 Å, 2 U at 2.61 and 2.72 Å and 2 K at 3.32 and 3.39 Å", "O7": "3 U (1 at 2.22, 1 at 2.30 and 1 at 2.38 Å) and 1 K at 2.97 Å", "O8": "1 U at 1.83 Å and 3 K (1 at 2.76, 1 at 2.86 and 1 at 3.28 Å)", "O10": "3 U (1 at 2.18, 1 at 2.24 and 1 at 2.25 Å)"}, "shortest_distances_of_other_pairs_Å": {"U–U": 3.68, "K–Mo": 3.77, "K–U": 3.84, "U–Mo": 3.88}, "lowest_mixture_of_other_formulas": [{"formula": "K2UMo2O10", "space_group": "P2_1/c", "share_of_atoms": 0.5, "formation_energy_eV_per_atom": -2.536, "structure_is_from": "the Materials Project"}, {"formula": "K2U2O7", "space_group": "P2_1", "share_of_atoms": 0.367, "formation_energy_eV_per_atom": -3.075, "structure_is_from": "the Materials Project"}, {"formula": "UO3", "space_group": "I4/mmm", "share_of_atoms": 0.133, "formation_energy_eV_per_atom": -3.24, "structure_is_from": "our own calculations"}], "energy_above_that_mixture_meV_per_atom": -10}, "measured": ["Measured at an unlisted temperature: a = 8.250 Å, b = 15.337 Å, c = 8.351 Å and β = 104.75° (Obbade et al., Journal of Solid State Chemistry 174, 19, 2003; COD 1531969). The relaxed volume is 2.7% larger. In the measured cell, the relaxed fractional coordinates put every atom within 0.27 Å of its measured place.", "Measured: volume 17.03 Å³/atom (diffraction)."], "structure": {"cell": {"a": 8.111, "b": 16.088, "c": 8.324, "beta": 104.9}, "sites": [["K", "4e", 0.0685, 0.0496, 0.2745], ["K", "4e", 0.3173, 0.2389, 0.0735], ["U", "4e", 0.374, 0.5774, 0.5842], ["U", "4e", 0.3917, 0.5741, 0.1069], ["Mo", "4e", 0.139, 0.7393, 0.7906], ["O", "4e", 0.0706, 0.225, 0.2563], ["O", "4e", 0.1675, 0.6773, 0.6238], ["O", "4e", 0.1803, 0.6712, 0.9636], ["O", "4e", 0.186, 0.5131, 0.5077], ["O", "4e", 0.21, -0.005, 0.5906], ["O", "4e", 0.2809, 0.6731, 0.3231], ["O", "4e", 0.4051, 0.5354, 0.8541], ["O", "4e", 0.4346, 0.1488, 0.377], ["O", "4e", 0.4508, 0.1501, 0.8416], ["O", "4e", 0.4788, 0.5428, 0.3696]], "relaxed_in": "r²SCAN", "before_relaxation": {"source": "a measured one from the Crystallography Open Database", "space_group": "P2_1/c", "cell": {"a": 8.25, "b": 15.337, "c": 8.351, "beta": 104.75}, "sites": [["K", "4e", 0.0575, 0.0413, 0.2749], ["K", "4e", 0.3261, 0.2356, 0.0756], ["U", "4e", 0.3659, 0.5745, 0.5822], ["U", "4e", 0.3839, 0.572, 0.1048], ["Mo", "4e", 0.1219, 0.7377, 0.7897], ["O", "4e", 0.083, 0.2302, 0.258], ["O", "4e", 0.154, 0.6718, 0.628], ["O", "4e", 0.163, 0.666, 0.964], ["O", "4e", 0.194, 0.5016, 0.511], ["O", "4e", 0.217, 0.0073, 0.597], ["O", "4e", 0.249, 0.669, 0.318], ["O", "4e", 0.399, 0.5355, 0.852], ["O", "4e", 0.46, 0.1564, 0.377], ["O", "4e", 0.47, 0.1533, 0.845], ["O", "4e", 0.473, 0.5435, 0.366]]}}, "notes_on_the_results": {"notes": ["DFT reaches this structure both by itself and after a learned potential has taken the relaxation's first steps. No distortion of lower symmetry was looked for, except any that an order of spins or orbitals brings, so the crystal may be unstable against one.", "Through its 7 O, each U shares edges with 3 U, and corners with 1 U and 2 Mo. Through its 4 O, Mo shares corners with 4 U. That count leaves out K.", "The relaxed crystal is itself among the listed phases, one from the Materials Project, and the Materials Project or the COD lists a sample in its space group.", "No moments survive from a start with parallel spins.", "The band gap is direct, at Γ. The conduction bands are as low at the zone-boundary point k = (0.5, 0, 0), to within 0.01 eV. Here k is in the reciprocal axes of the conventional cell.", "Its band edges weren't searched for again with spin–orbit coupling, so its gap with that may be too wide."]}, "run_times": {"relaxation_and_ground_state": ["The learned potential PET-OMat, first guess at the structure, which DFT may not use (60 atoms): 23 s on 4 vCPUs (AMD EPYC).", "r²SCAN single point, 4 runs (60 atoms): from 14 s (8 k-points) to 39 s (12 k-points, spin-polarised) on 16 vCPUs (AMD EPYC), summing to 1.9 min.", "r²SCAN relaxation, 2 runs (60 atoms): 3.7 min (8 k-points, 11 steps) and 7.5 min (12 k-points, 12 steps) on 16 vCPUs (AMD EPYC).", "r²SCAN single point with band energies, 2 runs (60 atoms, 12 k-points): 23 s (bands at 10 k-points) and 45 s (bands at 35 k-points) on 16 vCPUs.", "r²SCAN+SOC single point with band energies (60 atoms, 8 k-points, bands at 10 k-points): 69 s on 16 vCPUs (AMD EPYC).", "Together these used 4.1 vCPU-hours."]}}